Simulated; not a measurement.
{"formula": "Cs2AgBiBr6", "space_group": "Fm-3m", "property": "the optical frequencies, with the atoms that move in each", "method": {"name": "lattice dynamics at Γ, starting from the crystal as relaxed in BEEF-vdW", "program": "VASP 6.6.1", "run_in": "BEEF-vdW", "as_run": ["VASP calculated the vibrations at Γ from displacements in BEEF-vdW, for the relaxed crystal."], "in_general": "The harmonic frequencies at the zone centre of the primitive cell are calculated in the ground state's own method and magnetic order, for a metal or an insulator. They leave out the longitudinal shift, anharmonicity and the rest of the zone, so they can't show that a crystal is stable. Against 15 or more crystals' measurements, r²SCAN's and HSE06's highest frequency was typically 2 or 3% off, more if soft. Our DFT code gives the force constants, or VASP the forces on displaced atoms, from which our own scripts take them. The scripts impose the crystal's symmetry and the acoustic sum rule, and find the modes."}, "notes": ["VASP calculated the vibrations at Γ from displacements in BEEF-vdW, for the relaxed crystal."], "caution": "Some of these results are doubtful; see the notes after them.", "structure": {"cell": {"a": 11.635}, "sites": [["Cs", "8c", 0.25, 0.25, 0.25], ["Ag", "4a", 0, 0, 0], ["Bi", "4b", 0.5, 0.5, 0.5], ["Br", "24e", 0.2505, 0, 0]], "relaxed_in": "BEEF-vdW", "starting_structure": "a calculated one from the Materials Project"}, "values": {"lowest_optical_vibration_at_Γ_in_cm⁻¹": -14, "highest_vibration_at_Γ_without_the_longitudinal_shift_in_cm⁻¹": 157}, "notes_on_the_results": {"notes": ["Optical vibrations at Γ in cm⁻¹, each with the element that has the largest share of its kinetic energy: 14i (×3, 100% Br), 35 (×3, 99% Cs), 35 (×3, 69% Cs), 42 (×3, 100% Br), 48 (×3, 52% Br), 67 (×3, 99% Br), 80 (×3, 37% Ag), 114 (×2, 100% Br), 120 (×3, 58% Br), 157 (100% Br). In a polar crystal these are the transverse frequencies.", "The lowest frequency is too near zero to tell whether the crystal would distort, since for such a vibration a real one under 20 cm⁻¹ can't be told from an imaginary one.", "With an imaginary vibration, no element's frequency in step with its copies is given, nor the root mean square of all."], "on_the_method": {"caveats": ["The lowest frequency is too near zero to tell whether the crystal would distort, since for such a vibration a real one under 20 cm⁻¹ can't be told from an imaginary one."]}}, "run_times": {"this_calculation": ["VASP, BEEF-vdW forces in one displaced cell for Γ phonons, 6 runs (10 atoms, 4×4×4 k-mesh): 18 to 31 min each on 4 vCPUs, summing to 2.3 h."]}}